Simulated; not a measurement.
{"formula": "LaRhPtAl5", "space_group": "Imm2", "property": "electric field gradients and quadrupole couplings", "method": {"name": "r²SCAN", "program": "dft", "known_error": "These runs use's own PAW data, which differ from the ground state's."}, "notes": ["The gradients are for atoms at rest. Vzz is the tensor's principal value of largest size. A coupling is the size of eQVzz/h, for the isotope's tabulated quadrupole moment Q (Stone, IAEA, INDC(NDS)-0833, 2021). A site's number counts its element's sites in the structure's order.", "Spin–orbit coupling is left out, which can move the gradients at and beside Pt. In our tests it moved some heavy elements' by next to nothing, and Bi's in Bi₂Se₃ by over half.", "At La, Rh, Al1, Al2 and Al3, a coarser mesh of k-points may change the gradient by up to a quarter, or by 0.04 × 10²¹ V/m² where it is small.", "We haven't compared a gradient at Pt with measurement, so the known error doesn't cover it."], "caution": "Some of these results are doubtful; see the notes after them.", "values": {"sites": {"La": {"Vzz_1e21_V_per_m2": 16.2, "asymmetry": 0.18, "isotope": "139La", "quadrupole_coupling_size_MHz": 80.8, "highest_NQR_line_MHz": 17.3}, "Rh": {"Vzz_1e21_V_per_m2": 0.62, "asymmetry": 0.14}, "Pt": {"Vzz_1e21_V_per_m2": 4.96, "asymmetry": 0.12, "Vzz_axis": "along b"}, "Al1": {"Vzz_1e21_V_per_m2": -5.61, "asymmetry": 0.01, "isotope": "27Al", "quadrupole_coupling_size_MHz": 19.9, "highest_NQR_line_MHz": 5.96}, "Al2": {"Vzz_1e21_V_per_m2": 2.09, "asymmetry": 0.65, "isotope": "27Al", "quadrupole_coupling_size_MHz": 7.41, "highest_NQR_line_MHz": 2.08}, "Al3": {"Vzz_1e21_V_per_m2": -1.95, "asymmetry": 0.82, "isotope": "27Al", "quadrupole_coupling_size_MHz": 6.92, "highest_NQR_line_MHz": 1.89}}}, "structure": {"cell": {"a": 4.118, "b": 7.241, "c": 9.931}, "sites": [["La", "2a", 0, 0, 0], ["Rh", "2b", 0, 0.5, 0.2361], ["Pt", "2b", 0, 0.5, 0.7596], ["Al", "2b", 0, 0.5, 0.0007], ["Al", "4d", 0, 0.1859, 0.6563], ["Al", "4d", 0, 0.1914, 0.3426]], "relaxed_in": "r²SCAN", "starting_structure": "a calculated one from the Open Quantum Materials Database"}, "ground_state": {"method": "r²SCAN", "program": "dft", "energy_above_hull_meV_per_atom": 23, "magnetic_order": "none"}, "notes_on_the_results": {"notes": ["By Löwdin's projections in the DFT code, Pt's d orbitals hold 9.02 electrons, and dxy + dx²−y² − (dxz + dyz)/2 − dz² is +0.02, with z along the axis of Vzz. These counts move charge from anions to cations, so they compare only between sites with like neighbours, and to about 0.03 electron. A positive imbalance makes Vzz more positive, but uneven p orbitals, which aren't counted, often outweigh it.", "The gradient at Pt is what is left of large parts that cancel.", "Where the asymmetry is near 1, Vzz's sign and axis say little."]}, "run_times": {"this_property": ["r²SCAN single point with electric field gradients (8 atoms, 2,880 k-points): 2.7 min on 4 vCPUs (Intel Xeon).", "r²SCAN single point with electric field gradients on a coarser k-mesh as a check (8 atoms, 1,536 k-points): 49 s on 4 vCPUs (Intel Xeon).", "r²SCAN single point (8 atoms, 576 k-points): 26 s on 4 vCPUs (AMD EPYC).", "Together these used 16 vCPU-minutes."]}}